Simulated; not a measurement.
{"material": "amorphous Hf₆₀Ti₃₅Lu₅ oxide", "family": "amorphous high-κ oxides", "design": {"base": "Hf", "second": "Ti", "second_percent": 35, "third": "Lu", "third_percent": 5, "fourth": null, "fourth_percent": 0, "nitrogen": 0}, "nominal_atomic_percent": {"Hf": 20.17, "Lu": 1.68, "O": 66.39, "Ti": 11.76}, "method": "One cell of this glass, which learned potentials quenched from the melt and DFT then relaxed. One cell's values scatter about the glass's. Springs kept the hot anions from pairing. So fast a quench leaves more disorder than a real glass has, and the composition may really crystallise or unmix. VASP then calculated the cells in r²SCAN+rVV10 at one k-point, without spin. A cell counts as relaxed if no force is over 0.15 eV/Å. A learned potential proposes how the ions follow a strain or a field, and directions in which it slides are pinned. That can leave one cell's modulus a fifth too high. The moduli are Voigt's averages, an upper bound. Neighbours are counted within 1.32 times the cation's usual distance to its three nearest anions, and their means are over the cations. The mean bond length averages each kind of bond's median. The formation energy is from the elements' crystals and molecules, whose runs had their own cutoff and k-meshes, with no correction. The electrons' responses are plain r²SCAN's. The spectrum is of independent electrons on a finer mesh, with the empty bands raised by HSE06's shift. Tauc's line is fitted where α is 30,000 to 200,000 per cm, and no gap is given where it ends well below the cells' lowest transitions. The index is at 633 nm, from ε∞ in a finite field, with that spectrum's dispersion.", "check_against_measurements": {"summary": "Against measurements on dense films and bulk glasses of oxides and oxynitrides, this method's mean error, and its root-mean-square error in a change, were: density 1% low and 5% (45 cases); Young's modulus 18% low and 21% (29 cases); index 1% high and 3% (34 cases); dielectric constant κ 3% low and 37% (76 cases); Tauc gap 13% low and 23% (31 cases, and 1 with no value). Over amorphous materials of all sorts, they were 1% high and 2% for 50 bond lengths, and 1% high and 13% for 53 coordination numbers. No formation energy or thermal conductivity was compared.", "properties": {"density": {"bar": "met", "least_change_taken_as_resolved": "12%"}, "Young's modulus": {"bar": "missed, with an error in a change of 21% (23% among films), against a bar of 11% and 64% for predicting no change", "least_change_taken_as_resolved": "26%"}, "refractive index": {"bar": "missed, with an error in a change of 4.1% among films, against a bar of 3.5% and 19% for predicting no change", "least_change_taken_as_resolved": "7%"}, "dielectric constant κ": {"bar": "missed, with an error in a change of 37% (45% among films), against a bar of 15% and 90% for predicting no change", "least_change_taken_as_resolved": "57%"}, "Tauc gap": {"bar": "missed, with an error in a change of 23%, against a bar of 9% and 39% for predicting no change", "least_change_taken_as_resolved": "26%"}, "mean bond length": {"bar": "missed, with an error in a change of 2.7% among films, against a bar of 2% and 22% for predicting no change", "least_change_taken_as_resolved": "4%"}, "mean coordination number": {"bar": "missed, with an error in a change of 13% (15% among films), against a bar of 10% and 69% for predicting no change", "least_change_taken_as_resolved": "17%"}}}, "atoms_in_the_cell": {"Hf": 20, "Lu": 2, "O": 67, "Ti": 12}, "density_g_per_cm3": 7.596, "youngs_modulus_gpa": 110.717, "mean_coordination": 6.118, "mean_bond_length_angstrom": 2.048, "formation_energy_ev_per_atom": -3.576, "bulk_modulus_gpa": 99.934, "shear_modulus_gpa": 42.087, "failures": [], "structure_from_the_learned_potential": {"cubic_cell_side_angstrom": 10.712, "positions_angstrom": {"Hf": [[1.625, 4.101, 3.575], [5.912, 6.429, 8.504], [8.379, 7.191, 3.465], [3.795, 2.544, 0.815], [2.632, 0.44, 4.279], [1.255, 3.061, 6.537], [9.115, 10.632, 10.243], [8.585, 3.286, 3.45], [0.519, 1.967, 1.203], [4.812, 2.881, 4.068], [4.155, 3.517, 8.105], [2.916, 6.844, 9.994], [6.835, 7.751, 0.961], [10.355, 10.28, 3.536], [7.185, 4.797, 5.994], [7.695, 9.321, 7.087], [3.372, 9.171, 7.694], [7.291, 10.46, 4.082], [5.277, 0.896, 6.542], [5.736, 10.318, 9.89]], "Lu": [[2.062, 7.822, 3.81], [10.365, 5.461, 1.487]], "O": [[6.451, 0.11, 2.354], [7.675, 3.245, 1.707], [2.366, 7.363, 8.021], [7.5, 9.217, 10.337], [3.977, 8.068, 6.056], [8.951, 5.242, 3.258], [6.267, 5.848, 1.963], [0.486, 4.464, 5.266], [3.618, 4.553, 3.848], [0.977, 6.632, 0.085], [9.261, 9.943, 5.591], [8.109, 3.886, 10.002], [8.551, 2.35, 8.0], [2.102, 1.023, 0.321], [5.902, 9.988, 7.844], [1.838, 6.598, 5.568], [3.501, 9.621, 3.256], [7.021, 6.456, 4.817], [4.028, 5.494, 8.758], [7.318, 1.019, 9.963], [3.051, 2.866, 9.695], [2.612, 1.982, 7.593], [4.644, 8.001, 9.026], [9.249, 10.23, 8.093], [10.602, 3.758, 0.203], [0.678, 8.828, 2.4], [0.207, 3.893, 8.069], [0.051, 1.374, 6.354], [6.535, 8.139, 2.983], [3.577, 10.617, 6.137], [5.051, 3.702, 2.002], [4.846, 2.88, 6.14], [3.848, 1.432, 2.748], [5.464, 1.87, 8.341], [1.296, 5.917, 2.818], [10.161, 7.329, 4.465], [8.581, 3.225, 5.593], [9.783, 0.505, 1.391], [8.837, 1.191, 4.03], [2.776, 4.465, 6.855], [6.506, 9.059, 5.374], [3.691, 5.963, 0.913], [5.181, 6.009, 6.31], [5.537, 0.975, 4.54], [10.586, 7.98, 6.994], [8.959, 5.654, 6.422], [2.497, 8.681, 10.656], [2.411, 2.452, 4.805], [10.555, 1.484, 9.756], [1.151, 9.76, 4.958], [6.596, 3.795, 4.257], [10.528, 3.297, 2.752], [6.405, 4.382, 7.877], [5.181, 9.066, 0.764], [4.82, 0.843, 0.491], [3.749, 10.67, 9.062], [7.319, 0.635, 6.243], [4.195, 7.024, 3.615], [10.375, 9.134, 10.249], [8.692, 9.275, 3.142], [1.52, 10.164, 8.001], [6.648, 6.193, 10.317], [1.078, 0.895, 3.017], [7.302, 7.496, 7.632], [2.151, 3.284, 1.752], [8.739, 7.082, 1.443], [5.549, 3.464, 10.285]], "Ti": [[4.491, 5.571, 2.435], [4.758, 10.439, 2.041], [8.952, 1.57, 6.24], [10.526, 6.336, 5.893], [5.458, 7.508, 4.9], [9.883, 3.21, 9.31], [0.034, 9.713, 6.866], [7.034, 2.679, 9.068], [2.239, 0.976, 9.159], [0.849, 8.425, 0.59], [6.66, 4.363, 0.743], [3.2, 6.281, 6.714]]}}, "structure_relaxed_by_dft": {"cubic_cell_side_angstrom": 10.676, "positions_angstrom": {"Hf": [[1.63, 4.073, 3.562], [5.9, 6.413, 8.49], [8.35, 7.159, 3.487], [3.794, 2.53, 0.805], [2.632, 0.437, 4.262], [1.259, 3.042, 6.513], [9.071, 10.586, 10.206], [8.574, 3.258, 3.467], [0.527, 1.953, 1.2], [4.793, 2.866, 4.037], [4.151, 3.52, 8.067], [2.903, 6.846, 9.96], [6.809, 7.724, 0.977], [10.31, 10.248, 3.506], [7.127, 4.758, 5.979], [7.671, 9.287, 7.065], [3.364, 9.15, 7.646], [7.261, 10.433, 4.062], [5.249, 0.902, 6.525], [5.687, 10.243, 9.851]], "Lu": [[2.03, 7.795, 3.808], [10.326, 5.449, 1.494]], "O": [[6.444, 0.114, 2.315], [7.665, 3.217, 1.719], [2.364, 7.36, 7.99], [7.471, 9.171, 10.3], [3.953, 8.049, 6.002], [8.928, 5.22, 3.263], [6.255, 5.831, 2.0], [0.474, 4.423, 5.242], [3.618, 4.54, 3.848], [0.989, 6.616, 0.084], [9.217, 9.905, 5.566], [8.087, 3.88, 9.99], [8.516, 2.351, 7.994], [2.116, 1.023, 0.316], [5.873, 9.957, 7.794], [1.822, 6.562, 5.565], [3.482, 9.582, 3.235], [6.969, 6.403, 4.793], [4.001, 5.496, 8.722], [7.276, 0.994, 9.926], [3.036, 2.864, 9.654], [2.642, 1.976, 7.548], [4.651, 8.009, 9.001], [9.2, 10.274, 8.041], [10.57, 3.741, 0.212], [0.659, 8.792, 2.375], [0.232, 3.881, 8.053], [0.059, 1.356, 6.31], [6.478, 8.113, 3.009], [3.548, 10.592, 6.115], [5.05, 3.687, 2.004], [4.872, 2.892, 6.109], [3.826, 1.434, 2.714], [5.445, 1.873, 8.322], [1.323, 5.897, 2.808], [10.143, 7.303, 4.46], [8.548, 3.199, 5.596], [9.769, 0.463, 1.38], [8.807, 1.177, 3.982], [2.776, 4.445, 6.812], [6.516, 9.012, 5.361], [3.72, 5.944, 0.874], [5.167, 6.006, 6.315], [5.457, 0.931, 4.508], [10.532, 7.96, 6.975], [8.916, 5.624, 6.384], [2.472, 8.685, 10.601], [2.427, 2.447, 4.786], [10.508, 1.481, 9.732], [1.142, 9.725, 4.938], [6.59, 3.759, 4.236], [10.504, 3.282, 2.742], [6.372, 4.377, 7.873], [5.151, 9.006, 0.774], [4.804, 0.82, 0.475], [3.737, 10.641, 9.016], [7.275, 0.641, 6.184], [4.159, 7.0, 3.584], [10.311, 9.074, 10.14], [8.643, 9.229, 3.139], [1.513, 10.144, 7.963], [6.619, 6.173, 10.309], [1.078, 0.902, 3.006], [7.3, 7.464, 7.617], [2.153, 3.274, 1.738], [8.711, 7.076, 1.462], [5.535, 3.445, 10.272]], "Ti": [[4.467, 5.555, 2.428], [4.741, 10.399, 2.034], [8.914, 1.558, 6.278], [10.492, 6.305, 5.896], [5.444, 7.5, 4.851], [9.851, 3.205, 9.289], [0.033, 9.696, 6.826], [6.99, 2.661, 9.081], [2.232, 0.985, 9.12], [0.819, 8.413, 0.563], [6.651, 4.351, 0.775], [3.202, 6.255, 6.695]]}}, "run_times": ["melt and quench on the learned potential PET-MAD-S 1.6 (with VASP's single points, to correct its pressure), 6 runs (98 to 101 atoms): 8,720 to 18,555 s each on 4 vCPUs (AMD EPYC).", "r²SCAN+rVV10 relaxation in VASP, 6 runs (98 to 101 atoms): 823 to 5,444 s each on 16 vCPUs (AMD EPYC, Intel Xeon).", "r²SCAN response to a field in VASP, 4 runs (98 to 101 atoms): 2,016 to 2,716 s each on 16 vCPUs (AMD EPYC).", "r²SCAN+rVV10 force constants in VASP, 4 runs (98 to 101 atoms): 870 to 1,207 s each on 16 vCPUs (AMD EPYC, Intel Xeon).", "r²SCAN+rVV10 elastic constants in VASP, 6 runs (98 to 101 atoms): 1,502 to 3,693 s each on 16 vCPUs (AMD EPYC).", "HSE06 levels in VASP, 4 runs (98 to 101 atoms): 253 to 488 s each on 16 vCPUs (AMD EPYC, Intel Xeon).", "r²SCAN optical spectrum in VASP, 4 runs (98 to 101 atoms): 663 to 1,875 s each on 16 vCPUs (AMD EPYC, Intel Xeon)."]}